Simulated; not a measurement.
{"formula": "C18H20N2O6S2", "space_group": "C2", "property": "Bader charges", "method": {"name": "r²SCAN+rVV10, with Bader's analysis of the density", "program": "our DFT code", "known_error": "In our tests on over 100 crystals, our DFT code's and VASP's mean charges of an element differed by 0.01 e in the median, and by about 0.3 e at most, in perchlorates, where our DFT code's match a calculation with all the electrons."}, "notes": ["Sites are numbered by element in the order of the structure's list, and are given only where an element's atoms differ by 0.05 e or more.", "A Bader charge is not an oxidation state: in a salt it's usually smaller, and in an alloy it also counts how the atoms share the space.", "Our own script averages the atoms' charges, and gives any maximum of the density on a bond between two like atoms of a non-metal or metalloid to those atoms.", "The remaining notes are on the crystal's structure and ground state.", "In a crystal of molecules, the gap in r²SCAN+rVV10 was typically 35 to 45% narrower than by G₀W₀ in our tests."], "structure": {"cell": {"a": 16.733, "b": 7.613, "c": 7.427, "beta": 107.44}, "sites": [["C", "4c", 0.037, 0.0212, 0.3494], ["C", "4c", 0.0502, 0.9505, 0.6738], ["C", "4c", 0.1175, 0.9848, 0.8596], ["C", "4c", 0.1578, 0.522, 0.1835], ["C", "4c", 0.175, 0.0547, 0.6085], ["C", "4c", 0.1789, 0.5, 0.3701], ["C", "4c", 0.1967, 0.9634, 0.8006], ["C", "4c", 0.22, 0.5318, 0.0739], ["C", "4c", 0.2327, 0.9844, 0.5018], ["H", "4c", 0.0922, 0.5325, 0.1016], ["H", "4c", 0.11, 0.1193, 0.9042], ["H", "4c", 0.1128, 0.896, 0.9712], ["H", "4c", 0.1307, 0.4963, 0.4409], ["H", "4c", 0.1673, 0.0911, 0.2661], ["H", "4c", 0.1828, 0.1974, 0.6256], ["H", "4c", 0.2053, 0.8237, 0.7756], ["H", "4c", 0.2159, 0.4812, 0.8147], ["H", "4c", 0.2166, 0.8455, 0.468], ["H", "4c", 0.2279, 0.6696, 0.0382], ["O", "4c", 0.0607, 0.0713, 0.2167], ["O", "4c", 0.1899, 0.4317, 0.9052], ["O", "4c", 0.2277, 0.0786, 0.3322], ["N", "4c", 0.085, 1.0153, 0.5315], ["S", "4c", 0.0289, 0.7043, 0.6445]], "relaxed_in": "r²SCAN+rVV10", "starting_structure": "a measured one from the Crystallography Open Database"}, "values": {"mean_charges_e": {"C": 0.36, "H": 0.17, "O": -1.19, "N": -1.27, "S": -0.05}, "charges_of_unlike_sites_e": {"C1": 1.56, "C2": 0.33, "C3": 0.01, "C4": -0.05, "C5": 0.33, "C6": -0.07, "C7": 0.03, "C8": 0.55, "C9": 0.52, "H1": 0.06, "H2": 0.09, "H3": 0.06, "H4": 0.06, "H5": 0.63, "H6": 0.05, "H7": 0.05, "H8": 0.61, "H9": 0.05, "H10": 0.05}, "mean_basin_volumes_Å3": {"C": 7.6, "H": 5.4, "O": 16.8, "N": 10.8, "S": 27.5}}, "ground_state": {"method": "r²SCAN+rVV10", "program": "our DFT code", "energy_above_hull_meV_per_atom": 233, "magnetic_order": "none"}, "notes_on_the_results": {"notes": ["The basins leave out 7% of the cell, where the density is under 0.001 electrons per bohr³.", "The remaining notes are on the crystal's structure and ground state.", "Its volume ends 8% smaller and its cell's b ends 7% shorter than in the measured structure from which it began. The calculation leaves out thermal and zero-point expansion."]}, "run_times": {"this_property": ["Our DFT code, r²SCAN+rVV10 single point with Bader charges (48 atoms, 84 k-points): 34 s on 16 vCPUs (AMD EPYC)."]}}